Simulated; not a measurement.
{"film": "amorphous In–Zn oxide (In:Zn = 5:1)", "defect": "a proton", "series": "Protons in whole cells of amorphous In–Ga–Zn oxides, from film to film", "method": "Plane-wave PAW DFT in our DFT code, at the one k-point (¼, ¼, ¼) and at the film's own fixed lattice. r²SCAN found the structures, with the middle of a smooth cutoff at 330 eV in the searches and then at 540 eV. HSE06, DD-PBE0 and HISS are single points at those structures, at 510 eV. DD-PBE0 has 1/ε∞ = 0.244 of exact exchange, by the film's calculated ε∞, and HISS is a double range-separated hybrid. An even number of electrons was relaxed without spin, and then tested for a lower magnetic state in r²SCAN, but not in the hybrids. \"HSE06, relaxed\" has each structure converged again in HSE06. The search alone was at the k-point (½, ½, ½). A site is named by the metals about its O in the perfect film. The proton was relaxed from three starts on every O, and from more on the lower ones, with no anneal of the film. The hydride was relaxed in holes throughout the cell, and again about the lowest. A minimum or a hop wasn't kept if its atoms that move over 0.5 Å are 20 or more, and form a chain across the cell, and so join their own images. A glass can relax for good when it's disturbed. So at low or limiting minima the defect was undone and the film relaxed, and any gain of over 0.05 eV was added back there, and at each minimum that is nearer to that film than to the first. That test can miss a gain, so a low site may still owe some of its depth to one. It can also find a gain that a form hadn't taken, which puts that form too high. At −1, H was also searched throughout the cell as a hydroxyl beside two electrons that metals trap, mostly by drawing two metals together as the O between them made way. That search was at (¼, ¼, ¼), and passed over any form whose undoing left the glass itself lower. Each such form has its own correction for images. It had no hops, so how fast it arises is unknown. Hops between those minima were then tried in rounds, the likeliest to carry the flow first, by nudged elastic bands or from guessed saddles, and each saddle was converged and relaxed down both sides. It gets the lesser of their gains, and lies no lower than either. A converged elastic band also joins its own ends, at its top, and a low one that failed to was run longer, with twice the images. A band can step over a narrow saddle or a gain, or pass through a minimum or a hop that spans the cell, and so may join its ends too low. The search paired only minima whose O lie within 3.5 Å in the perfect film, and tried at most two hops between two O. But the film can shift two O together, so a last stage also allowed pairs whose O lie further apart, and any hop that was guessed to be low. It tried those that were likely to lower the way across, in up to six rounds. The long-range barrier is the top of the lowest way that was found from a site to its own periodic image, over the cell's lowest site, without the zero-point energy. The diffusivity D is that of one defect in equilibrium on the whole periodic network, as the mean of three axes. The search aims at the lowest way in any direction, so D is often that of one channel, which repeats from cell to cell. Rates are from harmonic transition-state theory with quantum modes and no thermal expansion, times Skodje and Truhlar's tunnelling factor for a parabolic barrier. A prefactor is one saddle's rate divided by exp(−barrier/kT), so it includes the zero-point energy, which the barrier leaves out. Every method's rate has r²SCAN's prefactor, in which any other mode within 15 cm⁻¹ of zero counts as 15. The modes are the whole cell's, at the search's settings. A site's share of the time includes its vibrations' free energy, and a rate from the lowest site counts only for that site's share. Only the sites and saddles that matter most were converged at 540 eV, and have their own hybrids and modes. The rest keep the search's energies, moved as those moved on average, though a hybrid can reorder them by a few tenths of an eV. A linear fit of ours, of the hybrids' energies to interatomic distances, then picked any further minima of charge +1 that a hybrid might put under the lowest, and up to three of those were converged too. One was passed over if it lay in another relaxed film, or if its own or a neighbour's undoing showed a gain in r²SCAN, or by that fit one of over half its depth in a hybrid. No value is the fit's. It also picked saddles to converge, where their assumed heights made a hybrid's way across seem too low or too high. A step's free energy is never taken as lower than that of either end. Where unconverged minima more than halved D in that way, the weightiest were converged too. A missed hop would make D too low, and a missed deeper site too high. A real film also has rarer and deeper sites than one cell, and other defects that trap, so fewer defects should move more slowly there. A formation energy has the Fermi level at the same method's conduction edge, with the atoms at rest, counts O from ½O₂ and H from ½H₂, and has Kumagai and Oba's correction for a charge's images, as the mean over the cell's converged structures at that charge. The level is the Fermi level at which the lowest forms that were found at the two charges tie, wherever they lie in the cell. It's counted from that edge, so one in the gap is negative. D at the edge is for the Fermi level at the conduction edge, if the proton freely becomes the cell's lowest hydride or, where that was searched, its lowest hydroxyl beside two trapped electrons, which are assumed not to move. It counts H's own three modes in each. A hydride can in fact hop, which may raise it by several decades where the (+1/−1) level is in the gap, while a lower form at −1 would lower it. In, Ga and Zn count as bonded to O within 2.65, 2.35 and 2.5 Å, and to H within 2.45, 2.2 and 2.25. A bond to O is broken or made if it passes that by 0.15 Å on both sides.", "film's_making": "The film is modelled by 7 cubic, periodic and stoichiometric cells of 174 atoms, with no surface and no hydrogen of their own. A learned potential cooled each from a melt, at 30 K/ps from 1,900 to 700 K, at no pressure. Most compositions were cooled more slowly, but those like this one then tend to crystallise. 1 more of this film's cells was dropped for beginning to crystallise. r²SCAN relaxed the cells to zero pressure, though a cube keeps a shear stress of about 1 GPa, and aged them: it put a vacancy (neutral, and +2) or a proton at each O, or a hydride beside each metal atom, relaxed, undid that and relaxed again, and kept any form that was over 0.04 eV lower with no O–O or metal–metal bond. A wider search can still find lower ones. A sputtered or ALD film isn't made so, and its structure may differ.", "known_errors": "In six cells of different compositions, r²SCAN's search went on with more starts at every O and about 70% more hops, but within its limits on which minima it pairs. That moved the barrier by at most 0.04 eV (3%), and D at 300 °C by at most 0.4 of a decade. An anneal by a learned potential, of 32 ps at up to 900 K, then led to a deeper site in two, by 0.12 and 0.18 eV (9 and 15% of the barrier, and about a decade in D), or in all six, by up to 0.5, if changes that span the cell count. In 14 cells the lowest site and the two weightiest saddles were converged again in a cell eight times as large, in r²SCAN at the lower cutoff and with no new search. The heights of 27 saddles moved by 0.12 eV (root mean square; 9% of the mean barrier), and by up to 0.3, while 1 didn't converge. None of those cells was of lowered density. Some of a site's depth in a hybrid may be a gain of the film's that r²SCAN lacks. The remaining tests were of single hops in such films. At the full cutoff and with opposite finite differences, 12 hops' r²SCAN prefactors moved by 0.08 of a decade (root mean square; 20%), but the harmonic approximation itself wasn't tested. At the same structures, 31 r²SCAN barriers differed in VASP by 0.05 eV (root mean square; 6%). Against the RPA at the same structures, 36 barriers of defects with H were on average 12% lower in r²SCAN, and 7 to 8% in HSE06 and DD-PBE0, while HISS's scattered by 12%. For 24 of bare vacancies, the root mean square difference was 5% in HSE06 and DD-PBE0, 10% in r²SCAN and 14% in HISS.", "lab_check": "For H⁺ in crystalline In₂O₃, HSE06's diffusivity at 450 °C was 6 times the measured one, within our bar of 30 times, but its activation energy was 44% (0.21 eV) too high, which misses our bar of 25%. In amorphous InGaZnO₄, HSE06's diffusivity (a geometric mean of eight cells) was off from four measured ones by a factor of 12 (from the logarithms' root mean square), within the bar of 30, being about 12 times too low at 100 °C and 19 times too high at 400. Its activation energy was 54% (0.44 eV) over the slope through those four, which misses the bar of 25%, and the other methods' were 46 to 68% over. The search was widened after the first comparison, in which HSE06 had a factor of 14 and 61%. The four are from one study, by way of a later paper's figure, of films rich in H whose ratio we took to be 1:1:1, and don't lie on one line: deuterium's slope up to 200 °C is 0.89 eV, and H's from 300 °C is 1.29. In crystalline ZnO, where we set no bar as measured slopes disagree, HSE06's diffusivity at 300 °C was about 85 times two measured ones, which traps may lower. Models of films' anneals and transistors' drift that were built on like calculations have missed their tests against measurements.", "cell": {"name": "cell 6", "atoms": "In60 Zn12 O102", "side_Å": 13.24, "film's_density_g/cm³": 6.63, "defects_per_cm³": "4e+20"}, "search": "456 relaxations and 362 tried hops (2 of them in the last stage) gave 286 minima and 280 saddles that were kept. Of those, 4 sites and 13 tops were converged at 540 eV and kept, which in r²SCAN at 300 °C have 99% of the defect's time and 48% of the resistance. The main ones are given.", "lowest_sites": [{"site": "O 100 (In2Zn)", "hydrogen": [{"nearest_O_Å": 1.008, "next_O_Å": 1.63, "between_those_O_Å": 2.63, "nearest_O's_metals": "Zn at 1.96 Å (4 O), In at 2.22 Å (6 O), In at 2.39 Å (6 O)", "Bader_charge_e": 0.62}], "film's_change": {"furthest_move": "O by 0.50 Å", "bonds_broken": "1 In–O", "bonds_made": "1 In–O"}, "over_the_lowest_eV": {"r²SCAN": 0.0, "HSE06": 0.0, "DD-PBE0": 0.0, "HISS": 0.0, "HSE06, relaxed": 0.0}, "share_of_the_defect's_time_in_r²SCAN": {"100 °C": "93%", "400 °C": "84%"}}, {"site": "O 157 (In4)", "hydrogen": [{"nearest_O_Å": 1.029, "next_O_Å": 1.54, "between_those_O_Å": 2.56, "nearest_O's_metals": "In at 2.15 Å (5 O), In at 2.25 Å (6 O), In at 2.64 Å (6 O)", "Bader_charge_e": 0.62}], "film's_change": {"furthest_move": "O by 0.56 Å", "move_over_0.5_Å": "1 O", "bonds_broken": "1 In–O", "bonds_made": "1 In–O"}, "over_the_lowest_eV": {"r²SCAN": 0.07, "HSE06": 0.07, "DD-PBE0": 0.08, "HISS": 0.11, "HSE06, relaxed": 0.07}, "share_of_the_defect's_time_in_r²SCAN": {"100 °C": "7%", "400 °C": "13%"}}], "lowest_way_across_in_r²SCAN": {"steps": 28, "sites": "O 77 (In3Zn), O 106 (In3Zn), O 147 (In3), O 120 (In3), O 101 (In3), O 113 (In3), O 142 (In3), O 127 (In4), O 92 (In4), O 131 (In4), O 158 (InZn2), O 130 (In2Zn2), O 100 (In2Zn), O 77 (In3Zn)"}, "limiting_steps": [{"step": "the proton turns on its O", "top": "a saddle", "sites": ["In4"], "H_moves_Å": 2.52, "film's_change": {"furthest_move": "O by 0.57 Å", "move_over_0.5_Å": "1 O", "bonds_broken": "1 In–O", "bonds_made": "1 In–O"}, "hydrogen": [{"nearest_O_Å": 0.965, "next_O_Å": 2.26, "between_those_O_Å": 2.82, "nearest_O's_metals": "In at 2.15 Å (5 O), In at 2.23 Å (6 O), In at 2.60 Å (5 O)", "Bader_charge_e": 0.52}], "atoms_within_3.5_Å_of_the_moving_H_xyz": "H 0.00 0.00 0.00; O 0.26 0.92 0.09; O -1.87 -0.63 1.09; In -1.48 -1.56 -0.86; In 2.27 0.37 -0.42; In -1.88 1.46 0.42; O 0.33 -1.49 -1.91; O -2.43 0.32 -1.34; O 2.43 -1.62 0.11; O -0.23 -2.86 0.73; In -0.74 -1.72 2.51; O 1.92 1.34 -2.24; In 0.39 2.67 -1.83; O 2.80 1.58 1.26; O 0.20 -0.15 3.49", "imaginary_wavenumber_cm⁻¹": 400, "over_the_lowest_site_eV": {"r²SCAN": 1.33, "HSE06": 1.28, "DD-PBE0": 1.29, "HISS": 1.26, "HSE06, relaxed": 1.3}, "prefactor_from_r²SCAN's_lowest_site_THz": {"100 °C": 5.2, "200 °C": 5.8, "300 °C": 6.3, "400 °C": 6.8}, "share_of_the_network's_resistance_in_r²SCAN": {"100 °C": "20%", "400 °C": "15%"}}, {"step": "the proton turns on its O", "top": "a saddle", "sites": ["In2Zn2"], "H_moves_Å": 2.19, "film's_change": {"furthest_move": "O by 0.90 Å", "move_over_0.5_Å": "1 O", "bonds_broken": "1 In–O and 1 Zn–O"}, "hydrogen": [{"nearest_O_Å": 0.989, "next_O_Å": 1.8, "between_those_O_Å": 2.62, "nearest_O's_metals": "In at 2.07 Å (5 O), In at 2.21 Å (6 O), Zn at 2.21 Å (4 O)", "Bader_charge_e": 0.6}], "atoms_within_3.5_Å_of_the_moving_H_xyz": "H 0.00 0.00 0.00; O -0.01 -0.05 0.99; O -1.13 0.47 -1.32; In -0.22 2.01 0.99; In -0.14 -2.23 0.69; O 2.63 0.66 -0.04; O 0.22 -2.30 -1.49; O 0.59 2.60 -1.05; In -0.17 -0.64 -2.90; Zn 1.29 -0.74 2.64; O 2.06 -2.25 0.63; O -2.41 -1.97 0.37; In -3.01 -0.45 -1.09; In 2.45 1.53 -1.84", "imaginary_wavenumber_cm⁻¹": 391, "over_the_lowest_site_eV": {"r²SCAN": 1.33, "HSE06": 1.27, "DD-PBE0": 1.27, "HISS": 1.2, "HSE06, relaxed": 1.29}, "prefactor_from_r²SCAN's_lowest_site_THz": {"100 °C": 10.0, "200 °C": 11.0, "300 °C": 11.0, "400 °C": 12.0}, "share_of_the_network's_resistance_in_r²SCAN": {"100 °C": "14%", "400 °C": "4%"}}, {"step": "the proton moves to another O", "top": "a saddle", "sites": ["In4", "In4"], "H_moves_Å": 0.73, "film's_change": {"furthest_move": "O by 0.22 Å"}, "hydrogen": [{"nearest_O_Å": 1.186, "next_O_Å": 1.23, "between_those_O_Å": 2.39, "nearest_O's_metals": "In at 2.10 Å (6 O), In at 2.18 Å (6 O), In at 2.22 Å (6 O)", "Bader_charge_e": 0.58}], "atoms_within_3.5_Å_of_the_moving_H_xyz": "H 0.00 0.00 0.00; O 0.26 0.90 -0.73; O -0.07 -1.12 0.50; In 1.45 -0.84 -1.33; In -2.13 -0.33 1.01; O 2.63 0.01 0.20; In -1.27 0.94 -2.16; In 1.51 -1.05 1.97; In 1.74 2.02 0.49; O -2.68 0.03 -0.97; O -1.85 1.76 1.37; O 1.22 0.94 2.52; O -0.26 -1.00 -2.92; O -1.53 -0.45 3.03", "imaginary_wavenumber_cm⁻¹": 711, "over_the_lowest_site_eV": {"r²SCAN": 1.25, "HSE06": 1.19, "DD-PBE0": 1.2, "HISS": 1.2, "HSE06, relaxed": 1.21}, "prefactor_from_r²SCAN's_lowest_site_THz": {"100 °C": 31.0, "200 °C": 19.0, "300 °C": 14.0, "400 °C": 11.0}, "share_of_the_network's_resistance_in_r²SCAN": {"100 °C": "3%", "400 °C": "9%"}}, {"step": "the proton turns on its O", "top": "a saddle", "sites": ["In3Zn"], "H_moves_Å": 2.03, "film's_change": {"furthest_move": "Zn by 0.48 Å", "bonds_broken": "1 Zn–O"}, "hydrogen": [{"nearest_O_Å": 0.967, "next_O_Å": 1.99, "between_those_O_Å": 2.86, "nearest_O's_metals": "In at 2.15 Å (6 O), In at 2.47 Å (5 O), In at 2.48 Å (6 O)", "Bader_charge_e": 0.54}], "atoms_within_3.5_Å_of_the_moving_H_xyz": "H 0.00 0.00 0.00; O 0.63 0.69 0.27; O -1.86 -0.50 -0.48; Zn -0.52 -1.97 -0.40; Zn -1.78 1.47 -0.51; O 0.92 -1.79 1.28; In 1.38 1.43 -1.60; In 0.36 -0.07 2.60; O -0.69 2.01 -2.09; O 0.49 -2.39 -1.92; O -1.75 2.34 1.19; In 2.77 1.55 1.15; O 1.09 1.89 2.59; O -1.73 -2.88 0.89", "imaginary_wavenumber_cm⁻¹": 202, "over_the_lowest_site_eV": {"r²SCAN": 1.33, "HSE06": 1.28, "DD-PBE0": 1.29, "HISS": 1.25, "HSE06, relaxed": 1.31}, "prefactor_from_r²SCAN's_lowest_site_THz": {"100 °C": 0.96, "200 °C": 1.0, "300 °C": 1.1, "400 °C": 1.2}, "share_of_the_network's_resistance_in_r²SCAN": {"100 °C": "3%", "400 °C": "2%"}, "sets_the_barrier_in": ["r²SCAN", "HSE06", "DD-PBE0", "HSE06, relaxed"]}, {"step": "the proton moves to another O", "top": "a saddle", "sites": ["In4", "In4"], "H_moves_Å": 0.68, "film's_change": {"furthest_move": "In by 0.33 Å", "bonds_made": "1 In–O"}, "hydrogen": [{"nearest_O_Å": 1.205, "next_O_Å": 1.23, "between_those_O_Å": 2.43, "nearest_O's_metals": "In at 2.15 Å (5 O), In at 2.17 Å (5 O), In at 2.35 Å (6 O)", "Bader_charge_e": 0.6}], "atoms_within_3.5_Å_of_the_moving_H_xyz": "H 0.00 0.00 0.00; O -0.86 0.29 0.80; O 0.77 -0.45 -0.84; In -0.95 -2.03 0.39; O 1.04 2.21 -0.22; In -1.07 2.25 -0.08; In 2.46 0.70 0.18; In -0.56 -0.40 -2.51; O -1.90 -1.44 -1.34; In 0.00 0.05 2.75; O 2.01 -0.42 2.22; O -1.32 1.77 -2.11; O -0.35 -1.96 2.36; O 0.89 -3.16 0.00; In 2.04 -2.18 -1.55", "imaginary_wavenumber_cm⁻¹": 791, "over_the_lowest_site_eV": {"r²SCAN": 1.22, "HSE06": 1.23, "DD-PBE0": 1.23, "HISS": 1.29, "HSE06, relaxed": 1.23}, "prefactor_from_r²SCAN's_lowest_site_THz": {"100 °C": 430.0, "200 °C": 220.0, "300 °C": 150.0, "400 °C": 110.0}, "share_of_the_network's_resistance_in_r²SCAN": {"100 °C": "1%", "400 °C": "2%"}, "sets_the_barrier_in": ["HISS"]}], "long-range_barrier_eV": {"r²SCAN": 1.33, "HSE06": 1.28, "DD-PBE0": 1.29, "HISS": 1.29, "HSE06, relaxed": 1.31}, "its_range_across_methods": {"eV": 0.05, "percent_of_their_mean": 4}, "that_barrier_plus_the_lowest_site's_formation_energy_eV": {"r²SCAN": -0.43, "HSE06": -0.35, "DD-PBE0": -0.06, "HISS": -0.01, "HSE06, relaxed": -0.3}, "level_(+1/−1)_between_the_lowest_forms,_with_H⁻_alone_at_−1,_from_the_conduction_edge_eV": {"r²SCAN": 1.44, "HSE06": 1.3, "DD-PBE0": 1.02, "HISS": 0.9, "HSE06, relaxed": 1.27}, "that_level_with_the_lower_of_H⁻_and_a_hydroxyl_beside_two_trapped_electrons_eV": {"r²SCAN": 1.31, "HSE06": 1.18, "DD-PBE0": 0.9, "HISS": 0.9, "HSE06, relaxed": 1.14}, "methods_agree_on_that_one's_sign": true, "note_on_it": "In r²SCAN it rests on a shallow trap, whose electrons the band may take in a larger cell.", "diffusivity": {"100 °C": {"log10_of_D_in_cm²/s": {"r²SCAN": -18.6, "HSE06": -18.3, "DD-PBE0": -18.3, "HISS": -18.5, "HSE06, relaxed": -18.6}, "range_in_decades": 0.4, "log10_of_D_at_the_edge": "the same", "proton's_over_deuteron's_in_r²SCAN": 1.6}, "200 °C": {"log10_of_D_in_cm²/s": {"r²SCAN": -14.9, "HSE06": -14.6, "DD-PBE0": -14.7, "HISS": -14.8, "HSE06, relaxed": -14.9}, "range_in_decades": 0.3, "log10_of_D_at_the_edge": "the same", "proton's_over_deuteron's_in_r²SCAN": 1.6}, "300 °C": {"log10_of_D_in_cm²/s": {"r²SCAN": -12.5, "HSE06": -12.3, "DD-PBE0": -12.3, "HISS": -12.4, "HSE06, relaxed": -12.5}, "range_in_decades": 0.2, "log10_of_D_at_the_edge": "the same", "proton's_over_deuteron's_in_r²SCAN": 1.5}, "400 °C": {"log10_of_D_in_cm²/s": {"r²SCAN": -10.8, "HSE06": -10.6, "DD-PBE0": -10.6, "HISS": -10.7, "HSE06, relaxed": -10.8}, "range_in_decades": 0.2, "log10_of_D_at_the_edge": "the same", "proton's_over_deuteron's_in_r²SCAN": 1.4}}, "Arrhenius_fit_of_D": {"activation_energy_eV": {"r²SCAN": 1.3, "HSE06": 1.27, "DD-PBE0": 1.28, "HISS": 1.29, "HSE06, relaxed": 1.3}, "log10_of_D0_in_cm²/s": {"r²SCAN": -1.0, "HSE06": -1.1, "DD-PBE0": -1.1, "HISS": -1.0, "HSE06, relaxed": -1.1}}, "notes": ["The defect was undone at 57 minima of charge +1, and the film gained under 0.05 eV at each."], "run_times": ["rough r²SCAN relaxations of a search, in our DFT code, 63 runs (174 atoms): 37 to 191 s each on 4 vCPUs (AMD EPYC, Intel Xeon).", "rough r²SCAN searches for saddles, from guesses or nudged elastic bands, with their descents, in our DFT code, 156 runs (175 atoms): 187 to 4,856 s each on 4 vCPUs (AMD EPYC, Intel Xeon).", "rough r²SCAN searches for saddles, from guesses or nudged elastic bands, with their descents, in our DFT code, 2 runs (175 atoms): 229 to 259 s each on 8 vCPUs (AMD EPYC).", "r²SCAN relaxation and single point, in our DFT code, 4 runs (175 atoms): 177 to 348 s each on 8 vCPUs (AMD EPYC, Intel Xeon).", "single points in HSE06, DD-PBE0, HISS, with the search for lower states, in our DFT code, 17 runs (175 atoms): 42 to 63 s each on one H100.", "HSE06 relaxation and single point, in our DFT code, 4 runs (175 atoms): 24 to 30 s each on one H100.", "the whole cell's rough r²SCAN force constants, by finite differences, in our DFT code, 17 runs (175 atoms): 153 to 191 s each on one H100.", "r²SCAN saddle search and single point, in our DFT code, 13 runs (175 atoms): 211 to 723 s each on 8 vCPUs (AMD EPYC, Intel Xeon).", "HSE06 saddle search and single point, in our DFT code, 13 runs (175 atoms): 31 to 104 s each on one H100.", "the molecule H₂ in each method, in our DFT code (2 atoms): 63 s on one H200."]}